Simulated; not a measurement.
{"formula": "Ba3MgGa4", "space_group": "Pmmn", "property": "optical response and colour of a metal", "method": {"name": "r²SCAN", "program": "dft", "known_error": "In our tests on 21 metals, its reflectance near 633 nm missed the measured one by 4 percentage points in the median, but by 19 to 28 in copper, TiN and AuAl₂, and in an earlier test by 38 in VN."}, "notes": ["The spectrum is that of independent particles, without local fields or spin–orbit coupling. The free electrons' damping isn't calculated, but taken as 0.1 eV. The transitions between bands are smeared by 0.1 eV, and their lifetimes, which would smooth peaks and dips, are left out.", "A reflectance is a flat surface's at normal incidence, and the colour is that of its mirror reflection in daylight. They and ε are means over polarisations. The film is free-standing and has that mean ε, and the sunlight is AM1.5G. The sphere is far smaller than the wavelength, and a value for a range is a mean over photon energy.", "The lowest plasmon is taken as the first energy at which ε₁ rises through zero with an ε₂ under 2, or under 5 if that zero is sharp. The strongest peak of energy loss can lie far higher. Over 8 eV ε₁ often grazes zero, so the plasmon can be many eV wide, and another zero could have counted. Its energy hasn't been tested against measurement."], "values": {"unscreened_plasma_energy_of_free_electrons_eV": 1.58, "least_unscreened_plasma_energy_over_polarisations_eV": 0.87, "polarisation_of_plasmon_and_onset": "along c", "lowest_plasmon_eV": 10.32, "interband_onset_eV": null, "reflectance_percent": {"450 nm": 51, "550 nm": 55, "633 nm": 55, "650 nm": 55}, "permittivity_at_633_nm": {"ε1": 0.5, "ε2": 22}, "interband_ε2": {"0.5 eV": 20, "0.75 eV": 20, "1 eV": 26, "1.25 eV": 27, "1.5 eV": 25, "2 eV": 21, "3 eV": 12, "5 eV": 5.1}, "colour_CIELAB": {"L*": 79, "a*": -1, "b*": 3, "C*": 3}, "sunlight_absorbed_by_an_opaque_piece_percent": 47, "daylight_through_a_10_nm_film_percent": 24, "width_of_hyperbolic_range_eV": 0.0, "absorption_of_a_small_sphere_in_water_um2_per_um3": {"400 to 700 nm": 17, "700 to 1350 nm": 4.0}, "mean_interband_ε2_from_800_to_2500_nm": 24}, "structure": {"origin_choice": 2, "cell": {"a": 6.278, "b": 12.783, "c": 6.202}, "sites": [["Ba", "2a", 0.25, 0.25, 0.0562], ["Ba", "4e", 0.25, 0.0094, 0.6876], ["Mg", "2b", 0.25, 0.75, 0.7858], ["Ga", "4e", 0.25, 0.6418, 0.1923], ["Ga", "4f", 0.0182, 0.25, 0.5553]], "relaxed_in": "r²SCAN", "starting_structure": "a calculated one from the Alexandria database"}, "ground_state": {"method": "r²SCAN", "program": "dft", "energy_above_hull_meV_per_atom": 91, "magnetic_order": "none"}, "notes_on_the_results": {"notes": ["The free electrons' plasma energy is 1.58 eV (1.7 along a, 0.9 along b and 1.9 along c). The plasmon is given for light polarised along c, where the crystal conducts best. That polarisation's ε₁ first rises through zero at 0.35 eV, but with an ε₂ of 21 that is too damped to count as a plasmon. The lowest zero that is sharp, or has little loss, is the plasmon at 10.32 eV.", "Up to 8 eV, the mean ε₂ of the transitions between bands has a local peak of 28 at 1.2 eV. For light polarised along c, the ε₂ of the transitions between bands is already over 1 at 0.3 eV, the lowest energy that is looked at, so no onset is given. A clear window, in which it stays under 1 just above the plasmon, is looked for only where the plasmon lies under 5 eV.", "At 633 nm, by axis, ε is −3.0 + 21i along a, 0.44 + 22i along b and 4.1 + 22i along c. Depending on the polarisation, it reflects 57% along a, 55% along b and 53% along c, a contrast of 4 points.", "The absorption of a small sphere of it in water has no strong, clear peak between 0.5 and 5 eV, but rises to 104 μm² per μm³ by 5 eV. The sphere's plasmon needs ε₁ near −3.5 and a small ε₂.", "From 1.43 eV to 2.32 eV, ε₁ is negative for one polarisation and positive for another. But to count as hyperbolic it has to be larger in size than ε₂ in both, and no such range is 0.05 eV wide. Within that stretch it comes nearest at 2.10 eV, where ε is −3.3 + 19i along a, −0.22 + 19i along b and 3.6 + 21i along c."]}, "run_times": {"this_property": ["r²SCAN single point with independent-particle optics (16 atoms, 144 k-points, 72-point k-mesh for the optics, 257 bands, k·p interpolation between the k-points): 2.8 min on 16 vCPUs (Intel Xeon)."]}}